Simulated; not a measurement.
{"formula": "Ag2SbBr6", "space_group": "Pnnm", "property": "electric field gradients and quadrupole couplings", "method": {"name": "r²SCAN+rVV10", "program": "dft", "known_error": "In our tests on 74 crystals, 83 quadrupole couplings of various elements lay typically 10% from the measured ones, and within 25% four times in five, though small ones can be far off."}, "notes": ["The gradients are for atoms at rest. Vzz is the tensor's principal value of largest size. A coupling is the size of eQVzz/h, for the isotope's tabulated quadrupole moment Q (Stone, IAEA, INDC(NDS)-0833, 2021). A site's number counts its element's sites in the structure's order.", "Spin–orbit coupling is left out, which can move the gradients at and beside Sb. In our tests it moved some heavy elements' by next to nothing, and Bi's in Bi₂Se₃ by over half."], "caution": "Some of these results are doubtful; see the notes after them.", "structure": {"cell": {"a": 6.342, "b": 6.82, "c": 11.945}, "sites": [["Ag", "4e", 0, 0, 0.1671], ["Sb", "2c", 0, 0.5, 0], ["Br", "4g", 0.2562, 0.1745, 0], ["Br", "8h", 0.247, 0.6657, 0.1649]], "relaxed_in": "r²SCAN+rVV10", "starting_structure": "a calculated one from the Alexandria database"}, "values": {"sites": {"Ag": {"Vzz_1e21_V_per_m2": -1.96, "asymmetry": 0.38}, "Sb": {"Vzz_1e21_V_per_m2": -1.87, "asymmetry": 0.44, "isotope": "121Sb", "quadrupole_coupling_size_MHz": 24.6, "highest_NQR_line_MHz": 7.13}, "Br1": {"Vzz_1e21_V_per_m2": 23.6, "asymmetry": 0.02, "Vzz_axis": "towards a neighbouring Sb", "isotope": "79Br", "quadrupole_coupling_size_MHz": 176, "highest_NQR_line_MHz": 88.1}, "Br2": {"Vzz_1e21_V_per_m2": 31.1, "asymmetry": 0.92, "Vzz_axis": "at 17° to its shortest bond (to Sb)", "isotope": "79Br", "quadrupole_coupling_size_MHz": 232, "highest_NQR_line_MHz": 132}}}, "ground_state": {"method": "r²SCAN+rVV10", "program": "dft", "energy_above_hull_meV_per_atom": 22, "magnetic_order": "none"}, "notes_on_the_results": {"notes": ["By Löwdin's projections, Br1's p orbital along the axis of Vzz holds 1.62 electrons, and the two across it 1.87 each on average; Br2's p orbital along the axis of Vzz holds 1.60 electrons, and the two across it 1.89 each on average. These counts move charge from anions to cations, so they compare only between sites with like neighbours, and to about 0.03 electron. In our tests such counts followed large changes of a gradient, but not always those of about 10%.", "At Ag and Sb, a coarser mesh of k-points may change the gradient by up to a quarter, or by 0.04 × 10²¹ V/m² where it is small.", "Where the asymmetry is near 1, Vzz's sign and axis say little.", "The remaining notes are on the crystal's structure and ground state.", "In our runs, under 1% of the halogen-rich crystals that began from a measured structure were metals without moments. So the real crystal may distort, split its valences or take moments, and have a gap, though HSE06 seldom opened one in such a metal's own structure."]}, "run_times": {"this_property": ["r²SCAN+rVV10 single point with electric field gradients, 2 runs (18 atoms): 29 s (392 k-points) and 33 s (180 k-points) on 16 vCPUs (Intel Xeon).", "r²SCAN+rVV10 single point (18 atoms, 180 k-points): 35 s on 16 vCPUs (Intel Xeon).", "Together these used 26 vCPU-minutes."]}}